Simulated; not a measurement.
{"material": "amorphous Zn₇₇W₁₄Ga₉ oxide", "nominal_atomic_percent": {"Ga": 3.87, "O": 56.99, "W": 6.02, "Zn": 33.12}, "how_its_cells_were_made": "The learned potential PET-MAD-S 1.6 cooled 6 melts of about 100 atoms (starting temperature 2100 to 2700 K) at 47 to 59 K/ps, with its pressure corrected to DFT's, to 45% of their starting temperature, and then to 300 K in a few ps. VASP, in r²SCAN+rVV10 without spin, then relaxed each glass's atoms and volume at 0 K. Springs kept the hot anions from pairing. So fast a quench leaves more disorder than a real glass has, and the composition may really crystallise or unmix.", "cells": 6, "density": {"method": "The volume that VASP's r²SCAN+rVV10 gave after the learned potential's quench.", "known_error": "It was 4% from the measured density (root mean square) in 45 oxide glasses and dense films.", "g_per_cm3": 5.96}, "thermal_conductivity": {"method": "Calculated by the harmonic theory of Allen and Feldman, in r²SCAN+rVV10 without spin, by our plane-wave PAW DFT code. That relaxed each cell's atoms again at its volume, to 0.003 eV/Å, and found its force constants by perturbation theory, at 500 eV and Γ. They were interpolated to 4×4×4 wavevectors, with the long-ranged forces of the Born charges. A mode's diffusivity sums its couplings to the others by the heat flux, and we gave that sum's delta function a Gaussian's standard deviation of 0.92 to 0.95 meV, which is four spacings of the lower half of the modes. The modes have Bose–Einstein statistics, and the structure is frozen at every temperature. Anharmonicity, the long free paths of sound waves, any electrons' heat and a film's interfaces are left out.", "known_error": "It usually reads low, and it failed its check on films. For about 55 bulk oxide glasses at room temperature, it gave a median 0.8 of the measured value, and 0.65 to 1.1 for eight in ten. About a quarter of those were measured as diffusivities, which we multiplied by our own heat capacities. For 19 oxide and nitride films the median was 0.8 too, but that range was 0.5 to 1.6, and it predicted the changes between one laboratory's films no better than assuming none. In–Zn and In–Ga–Zn oxides read 0.45 to 0.75, and no oxide of Hf or Zr could be checked. Other temperatures are nearly unchecked, and the cold values can be much lower still, as Si₃N₄'s was at 100 K.", "numerical_tests": "In tests on three to fourteen oxide cells each, other k-points, a higher cutoff or HSE06 moved the value at 300 K by under 2%. Twice the atoms moved Al₂O₃'s by 2%, and SiO₂'s by −1 ± 8%. VASP's force constants, with our own sum, agreed within 3% in two cells.", "cautions": ["Some of these results are doubtful; see the notes after them."], "at_300_k_w_per_m_k": 0.676, "its_standard_error_over_the_cells": 0.01, "by_cell_at_300_k_w_per_m_k": {"1": 0.722, "2": 0.681, "3": 0.65, "4": 0.701, "5": 0.654, "6": 0.647}, "thermal_diffusivity_at_300_k_mm2_per_s": 0.259, "by_temperature_w_per_m_k": {"100 K": 0.413, "150 K": 0.522, "200 K": 0.594, "250 K": 0.642, "300 K": 0.676, "400 K": 0.717, "500 K": 0.74, "600 K": 0.753}, "notes_on_the_results": {"cautions": ["In cell 2, some interpolated modes away from Γ are imaginary, and are left out."]}}, "minimum_thermal_conductivity": {"method": "Cahill and Pohl's formula, for comparison, with the speeds of sound from Voigt's averages of VASP's r²SCAN+rVV10 elastic constants. For those a learned potential proposed how the ions follow a strain.", "known_error": "For about 75 oxides and nitrides, the value at 300 K was a median 1.0 times the measured one, and 0.7 to 1.6 for eight in ten. Such cells' Young's moduli average about a fifth under the measured ones, so the speeds are probably a tenth low.", "longitudinal_and_transverse_speeds_km_per_s": [4.48, 2.18], "at_300_k_w_per_m_k": 0.84, "at_high_temperature_w_per_m_k": 0.92}, "thermodynamics": {"method": "Our harmonic sums over the same r²SCAN+rVV10 modes of our DFT code, at constant volume.", "known_error": "They weren't checked against measurements. They leave out anharmonicity, expansion, the glass transition and the configurational entropy.", "heat_capacity_j_per_g_k": {"100 K": 0.212, "150 K": 0.295, "200 K": 0.358, "250 K": 0.404, "300 K": 0.437, "400 K": 0.481, "500 K": 0.505, "600 K": 0.52}, "vibrational_entropy_at_300_k_j_per_k_and_mole_of_atoms": 23.0, "zero_point_energy_mev_per_atom": 62.8}, "vibrations": {"method": "Our sums over the same harmonic r²SCAN+rVV10 modes and Allen–Feldman diffusivities of our DFT code, with the cells pooled. A participation ratio is 1 where all atoms share a mode's energy equally.", "known_error": "They weren't checked against measurements. In four cells of various glasses, VASP's wavenumbers agreed within about 5 cm⁻¹ (root mean square). So small a cell describes the lowest band poorly, and overstates a localised mode's participation ratio.", "columns": ["per cent of the modes", "their mean diffusivity in mm²/s", "per cent of the conductivity at 300 K", "their mean participation ratio at Γ", "per cent of the infrared intensity at Γ, by the Born charges of every cell"], "by_wavenumber_per_cm": {"0 to 100": [13.9, 0.418, 28.5, 0.29, 1.5], "100 to 200": [23.0, 0.317, 34.6, 0.37, 6.1], "200 to 300": [15.0, 0.218, 14.5, 0.36, 10.5], "300 to 400": [12.0, 0.171, 8.0, 0.25, 17.6], "400 to 500": [10.6, 0.172, 6.2, 0.19, 20.4], "500 to 600": [10.4, 0.164, 4.9, 0.15, 15.0], "600 to 700": [7.1, 0.12, 2.0, 0.1, 10.2], "700 to 800": [3.8, 0.131, 0.9, 0.07, 9.6], "800 to 900": [2.7, 0.092, 0.4, 0.06, 7.1], "900 to 1000": [1.4, 0.024, 0.0, 0.03, 2.1], "1000 to 1100": [0.1, 0.002, 0.0, 0.02, 0.0]}}, "dielectric_response": {"method": "Perturbation theory in r²SCAN+rVV10 by our DFT code, on a shifted 2×2×2 mesh, with the ions' part from the harmonic modes at Γ. One soft mode can dominate that part in a cell, so these are medians over every cell.", "known_error": "These weren't themselves checked against measurements. In 356 oxide cells both constants were a median 2% above those of a method in VASP, whose static constant erred by about 25% against measured oxides. That one was 1.6 to 1.8 times too high for five of nine films with much La or Zr, and only 0.4 to 0.6 of the four highest measured constants, those of Nb₂O₅, SrTa₂O₆, LaLuO₃ and a bismuth borate.", "electronic_dielectric_constant": 4.08, "static_dielectric_constant": 14.6, "mean_born_charges_e": {"Ga": 2.9, "O": -2.02, "W": 5.28, "Zn": 2.17}}, "run_times": ["r²SCAN+rVV10 relaxation, perturbation theory with a field and Allen–Feldman sums in our DFT code, 6 runs (100 to 102 atoms): 463 to 677 s each on 16 vCPUs (AMD EPYC)."]}